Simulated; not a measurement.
{"material": "amorphous SiO₂/largely crystalline HfO₂ with an oxide layer of 50% Pm and 50% Zr, at 3.6×10¹⁴ cations/cm²", "family": "thinner and thicker dipole layers between amorphous silica and largely crystalline hafnia", "design": {"dopant": "Pm", "codopant": "Zr", "share": 50, "cations": 4}, "added_cations_1e14_per_cm2": {"Pm": 1.81, "Zr": 1.81}, "method": "Learned potentials made this structure. NEP89 quenched the two films, and PET-MAD relaxed them, and then, with every mass set to 25 u, melted the middle of the stack at 5000 K, held it at 3200 K for 4.5 ps, cooled it to 1400 K in 9 ps and then to 100 K, and relaxed it. r²SCAN in our DFT code at 500 eV (PAW, Γ point, dipole correction) then relaxed it for up to 12 steps, towards 0.12 eV/Å. Atoms tagged 0 stayed where the potentials put them, and those tagged 2 moved as one body. The undoped stacks' and crystalline oxides' values were calculated beforehand in our DFT code, with the same PAW files. A threshold shift is the vacuum step of a blank, which is the same stack with a layer of HfO₂, less this stack's. The learned potential is poor for open 4f shells, so it melted La in place of Pm, and only the DFT relaxation tells the two apart. There Pm is trivalent, with its 4f electrons held in the core, so their levels are left out of the gap. The blank's layer has as many cations as this one. What HSE06 adds to the blank is taken from a blank with eight. No cell was tested for whether bonds still join the silica to the hafnia.", "check_against_measurements": "At this dose the method failed its check. With La, Al and Y, mean shifts from the blank were 0.165 V off, where predicting no shift gives 0.166, though the three came out in the measured order. From the stack with no layer, which wasn't the check's zero, they were 0.05 V off. The measured values were interpolated or scaled from other doses, and the other elements and quantities are unchecked at this one. No measured shift was compared for Pm. No measured shift was compared for Zr.", "limits": "There is no silicon channel, gate metal or fixed charge, and the layer was put at the interface by hand. The potentials have no explicit long-range electrostatics. PET-MAD's energies favour large dipoles more than r²SCAN's do, so it probably exaggerates differences between layers. The slab's free faces can set its gap. The melt's height is fixed by an assumed volume for each oxide, which the added thickness mostly repeats.", "note": "This is one small glass. Its step scatters from glass to glass by 0.6 to 1.2 V, depending on the layer, so only the mean of many is a prediction. A state's shares are as our DFT code divides it among the atoms, and another division would give other shares.", "caution": "Some of these results are doubtful; see the notes after them.", "zero_of_the_shifts": "The blank only adds HfO₂ to HfO₂, which should shift nothing, yet its vacuum step lies 0.21 ± 0.05 V from that of the stack with no layer, for an unknown cause. So the zero of these shifts is unsure by about that much, and those from the blank were mostly more negative than the measured ones.", "threshold_shift_of_all_cells_V": {"mean": -0.258, "standard_error": 0.069, "cells": 127, "mean_from_the_stack_with_no_layer": -0.045}, "r2SCAN": {"vacuum_step_hafnia_less_silica_eV": -0.872, "slab_gap_eV": 4.235, "highest_filled_state_shares": {"O": 0.95, "Si": 0.0, "Hf": 0.05, "Pm": 0.0, "Zr": 0.0}, "lowest_empty_state_shares": {"O": 0.39, "Si": 0.0, "Hf": 0.6, "Pm": 0.0, "Zr": 0.0}, "threshold_shift_V": 0.065, "largest_force_left_eV_per_angstrom": 0.108, "dopants": {"Pm": {"effective_coordination_number": 5.06, "oxygen_bond_angstrom": 2.344, "share_of_its_oxygens_on_Si": 0.46, "share_of_its_oxygens_on_Hf": 0.62}, "Zr": {"effective_coordination_number": 4.24, "oxygen_bond_angstrom": 2.032, "share_of_its_oxygens_on_Si": 0.4, "share_of_its_oxygens_on_Hf": 0.5}}, "Si_O_Si_bridges": 42, "oxygens_on_one_Si": 12, "O_O_bonds": 0}, "HSE06_on_that_structure": {"vacuum_step_hafnia_less_silica_eV": -0.963, "slab_gap_eV": 5.291}, "structure_from_the_learned_potentials": {"cell_angstrom": [10.5, 10.5, 28.0], "elements": "O Si Si O O Si Si O O Si O O Si O O O O O Si O O O O O O O O O Si O O Si O O O Si Si O O O Si O O O Si O O Si O O Si Si Si O Si O O O O Si O O Si Si Si O Si Si O O O O Hf Hf O Hf Hf O O O Hf Hf O O O O O O O O O O Hf O O O Hf Hf Hf O O O O O O Hf O Hf O O O O O O O O O Hf Hf Hf O O O Hf O O O Hf O O Hf Hf Hf O O Hf O O Hf O O Hf O Hf O O O O Pm Zr O Pm Zr O O", "tags": "10001011111010010011000010101010111011110000100001011100011010100010011012111211221212221212222112122111222112121122222121111112121121222211112211111111111", "positions_angstrom": [[10.46, 0.273, 9.897], [2.773, 7.508, 6.148], [5.548, 6.995, 6.952], [3.584, 1.217, 7.893], [2.472, 1.175, 10.332], [3.217, 6.475, 8.658], [0.114, 4.311, 10.324], [3.647, 5.869, 12.536], [5.977, 10.281, 11.875], [4.888, 9.186, 11.269], [8.223, 2.568, 9.192], [2.497, 7.604, 7.747], [10.039, 7.654, 16.397], [8.548, 8.969, 5.99], [0.393, 4.509, 6.726], [1.211, 9.608, 12.59], [6.854, 7.806, 7.464], [10.115, 5.268, 9.089], [3.838, 0.972, 9.481], [4.359, 9.99, 9.907], [9.142, 8.653, 8.56], [6.147, 5.694, 6.19], [2.276, 0.732, 5.76], [8.913, 0.657, 7.527], [1.321, 4.874, 11.208], [10.33, 0.14, 5.382], [0.503, 2.798, 9.93], [8.212, 4.478, 7.433], [0.902, 1.382, 10.627], [4.796, 1.503, 5.61], [9.192, 4.065, 11.199], [2.027, 4.667, 6.68], [2.866, 6.796, 10.188], [7.293, 2.237, 11.582], [4.942, 2.136, 9.89], [0.05, 9.358, 8.98], [5.245, 3.701, 9.578], [3.959, 8.96, 12.549], [5.562, 7.738, 10.906], [1.38, 7.116, 12.347], [6.69, 4.342, 6.891], [7.545, 0.778, 5.266], [4.416, 7.71, 5.995], [2.776, 3.269, 6.27], [7.269, 0.578, 11.401], [5.593, 3.934, 8.033], [2.401, 5.958, 5.712], [9.656, 5.201, 7.542], [9.346, 6.672, 6.931], [6.115, 2.115, 17.773], [8.824, 0.057, 5.995], [2.353, 6.108, 11.576], [0.503, 8.352, 11.814], [0.656, 8.414, 10.167], [1.202, 10.078, 6.088], [2.55, 5.073, 8.168], [4.798, 6.534, 8.312], [9.5, 8.234, 12.326], [4.276, 4.664, 10.359], [6.364, 1.635, 6.023], [6.654, 4.355, 10.284], [6.475, 1.238, 7.606], [7.885, 3.346, 10.554], [3.366, 1.736, 6.377], [7.773, 1.135, 8.589], [0.888, 9.844, 7.678], [0.878, 0.36, 13.515], [8.456, 7.984, 7.256], [6.737, 3.186, 5.778], [7.176, 2.456, 14.832], [7.482, 0.189, 9.84], [1.851, 8.677, 5.494], [4.812, 3.279, 18.564], [4.521, 2.168, 22.308], [9.933, 0.162, 14.354], [10.021, 0.601, 16.387], [1.012, 8.889, 18.639], [2.77, 1.019, 22.732], [8.97, 7.779, 15.162], [0.469, 9.048, 16.548], [2.767, 10.085, 21.205], [6.273, 10.084, 21.203], [2.675, 4.533, 19.093], [4.52, 3.421, 20.726], [4.402, 4.597, 17.082], [6.272, 8.711, 22.673], [9.77, 8.71, 22.684], [8.031, 8.673, 20.721], [0.662, 1.529, 12.302], [2.768, 6.272, 22.733], [4.454, 1.605, 15.498], [4.52, 0.696, 20.917], [9.768, 4.83, 21.209], [8.02, 5.948, 20.913], [6.271, 1.019, 22.731], [2.787, 9.722, 19.023], [7.983, 9.126, 18.553], [4.52, 7.418, 22.305], [2.554, 5.677, 17.452], [1.012, 8.672, 20.721], [8.023, 3.423, 20.724], [9.81, 9.934, 19.135], [4.124, 7.066, 17.581], [8.228, 0.033, 17.035], [1.019, 0.699, 20.916], [2.767, 4.832, 21.211], [4.519, 5.946, 20.918], [7.583, 6.047, 14.492], [6.726, 9.97, 14.828], [6.272, 3.46, 22.679], [3.201, 2.08, 18.135], [8.022, 0.699, 20.913], [0.417, 6.29, 16.271], [1.451, 4.022, 16.838], [1.019, 3.421, 20.729], [2.766, 8.711, 22.673], [6.27, 6.27, 22.732], [8.022, 2.166, 22.306], [6.27, 4.832, 21.208], [6.028, 5.923, 17.361], [4.521, 8.671, 20.721], [8.437, 0.235, 12.408], [5.831, 6.488, 15.395], [3.018, 0.873, 16.51], [6.502, 7.752, 18.102], [9.737, 2.513, 15.95], [10.011, 3.993, 18.529], [8.022, 7.418, 22.304], [6.114, 4.812, 19.074], [9.766, 3.458, 22.683], [8.287, 9.141, 13.679], [1.252, 2.997, 18.579], [1.017, 7.419, 22.306], [6.193, 10.003, 19.094], [9.767, 6.267, 22.733], [9.77, 10.08, 21.206], [9.77, 1.015, 22.734], [1.018, 5.947, 20.917], [4.631, 8.794, 18.512], [6.725, 5.091, 12.947], [9.298, 7.706, 17.842], [9.79, 4.497, 16.535], [2.77, 3.461, 22.684], [1.019, 2.165, 22.311], [9.242, 4.788, 14.487], [7.877, 5.352, 16.584], [1.626, 7.087, 18.472], [4.204, 9.756, 16.749], [4.933, 8.535, 14.544], [6.36, 1.214, 15.994], [6.954, 7.718, 13.39], [8.926, 2.72, 13.61], [5.443, 5.87, 11.641], [1.816, 0.696, 14.797], [1.0, 1.11, 17.608]]}, "structure_after_r2SCAN": {"cell_angstrom": [10.5, 10.5, 28.0], "elements": "O Si Si O O Si Si O O Si O O Si O O O O O Si O O O O O O O O O Si O O Si O O O Si Si O O O Si O O O Si O O Si O O Si Si Si O Si O O O O Si O O Si Si Si O Si Si O O O O Hf Hf O Hf Hf O O O Hf Hf O O O O O O O O O O Hf O O O Hf Hf Hf O O O O O O Hf O Hf O O O O O O O O O Hf Hf Hf O O O Hf O O O Hf O O Hf Hf Hf O O Hf O O Hf O O Hf O Hf O O O O Pm Zr O Pm Zr O O", "tags": "10001011111010010011000010101010111011110000100001011100011010100010011012111211221212221212222112122111222112121122222121111112121121222211112211111111111", "positions_angstrom": [[10.44, 0.266, 9.881], [2.773, 7.508, 6.148], [5.548, 6.995, 6.952], [3.584, 1.217, 7.893], [2.446, 1.219, 10.336], [3.217, 6.475, 8.658], [0.131, 4.31, 10.314], [3.675, 5.931, 12.528], [5.884, 10.337, 11.838], [4.845, 9.193, 11.221], [8.245, 2.556, 9.193], [2.497, 7.604, 7.747], [9.991, 7.592, 16.123], [8.548, 8.969, 5.99], [0.393, 4.509, 6.726], [1.157, 9.593, 12.481], [6.854, 7.806, 7.464], [10.115, 5.268, 9.089], [3.814, 1.013, 9.486], [4.29, 10.019, 9.889], [9.142, 8.653, 8.56], [6.147, 5.694, 6.19], [2.276, 0.732, 5.76], [8.913, 0.657, 7.527], [1.364, 4.853, 11.178], [10.33, 0.14, 5.382], [0.495, 2.807, 9.863], [8.212, 4.478, 7.433], [0.87, 1.398, 10.58], [4.796, 1.503, 5.61], [9.22, 4.034, 11.201], [2.027, 4.667, 6.68], [2.853, 6.81, 10.179], [7.272, 2.259, 11.546], [4.91, 2.184, 9.9], [0.05, 9.358, 8.98], [5.259, 3.743, 9.586], [3.954, 8.884, 12.512], [5.547, 7.803, 10.759], [1.337, 7.086, 12.318], [6.69, 4.342, 6.891], [7.545, 0.778, 5.266], [4.416, 7.71, 5.995], [2.776, 3.269, 6.27], [7.182, 0.606, 11.353], [5.593, 3.934, 8.033], [2.401, 5.958, 5.712], [9.656, 5.201, 7.542], [9.346, 6.672, 6.931], [6.052, 2.036, 17.543], [8.824, 0.057, 5.995], [2.37, 6.111, 11.568], [0.465, 8.31, 11.742], [0.682, 8.387, 10.112], [1.202, 10.078, 6.088], [2.55, 5.073, 8.168], [4.798, 6.534, 8.312], [9.441, 8.188, 12.176], [4.321, 4.74, 10.361], [6.364, 1.635, 6.023], [6.701, 4.392, 10.207], [6.475, 1.238, 7.606], [7.893, 3.37, 10.534], [3.366, 1.736, 6.377], [7.773, 1.135, 8.589], [0.888, 9.844, 7.678], [0.774, 0.321, 13.41], [8.456, 7.984, 7.256], [6.737, 3.186, 5.778], [7.106, 2.166, 14.602], [7.424, 0.183, 9.811], [1.851, 8.677, 5.494], [4.733, 3.216, 18.264], [4.428, 2.127, 21.984], [9.827, 0.105, 14.214], [9.892, 0.538, 16.239], [0.948, 8.835, 18.337], [2.677, 0.979, 22.408], [8.9, 7.703, 14.907], [0.399, 8.994, 16.259], [2.675, 10.044, 20.881], [6.181, 10.043, 20.879], [2.587, 4.522, 18.78], [4.428, 3.38, 20.402], [4.313, 4.534, 16.786], [6.18, 8.67, 22.349], [9.678, 8.669, 22.36], [7.939, 8.632, 20.397], [0.552, 1.527, 12.24], [2.676, 6.231, 22.409], [4.3, 1.65, 15.358], [4.428, 0.655, 20.593], [9.676, 4.789, 20.885], [7.928, 5.908, 20.589], [6.179, 0.978, 22.407], [2.716, 9.709, 18.658], [7.887, 9.031, 18.26], [4.428, 7.378, 21.981], [2.486, 5.619, 17.107], [0.92, 8.632, 20.397], [7.93, 3.382, 20.4], [9.715, 9.886, 18.793], [4.065, 7.057, 17.05], [8.076, -0.056, 16.774], [0.927, 0.659, 20.592], [2.674, 4.791, 20.887], [4.426, 5.905, 20.594], [7.598, 5.936, 14.261], [6.572, 9.757, 14.665], [6.179, 3.42, 22.355], [3.098, 2.039, 17.951], [7.93, 0.658, 20.589], [0.387, 6.242, 15.987], [1.371, 3.95, 16.546], [0.927, 3.38, 20.405], [2.674, 8.671, 22.349], [6.178, 6.23, 22.408], [7.93, 2.125, 21.983], [6.178, 4.792, 20.884], [5.954, 5.839, 17.046], [4.429, 8.63, 20.397], [8.365, 0.205, 12.319], [5.788, 6.317, 15.079], [2.924, 0.807, 16.344], [6.406, 7.659, 17.799], [9.669, 2.439, 15.736], [9.942, 4.002, 18.278], [7.929, 7.378, 21.98], [6.022, 4.761, 18.766], [9.674, 3.418, 22.359], [8.127, 9.05, 13.475], [1.173, 2.963, 18.314], [0.924, 7.379, 21.982], [6.089, 9.912, 18.772], [9.675, 6.226, 22.41], [9.678, 10.04, 20.883], [9.678, 0.974, 22.41], [0.925, 5.906, 20.594], [4.547, 8.7, 18.196], [6.761, 4.949, 12.765], [9.247, 7.625, 17.565], [9.753, 4.43, 16.28], [2.678, 3.42, 22.36], [0.927, 2.125, 21.987], [9.222, 4.661, 14.255], [7.827, 5.293, 16.318], [1.659, 7.072, 18.167], [4.234, 9.741, 16.456], [4.853, 8.315, 14.476], [6.184, 1.04, 15.79], [6.839, 7.575, 13.108], [8.885, 2.566, 13.49], [5.489, 5.972, 11.628], [1.706, 0.666, 14.673], [0.898, 1.066, 17.412]]}, "notes_on_the_results": {"known_limit": "Where our DFT code holds a lanthanide's 4f shell in the core, it uses pslibrary's PAW files with an added f projector. That projector was set by agreement with VASP, so a repeat in VASP isn't wholly independent. "}, "run_times": ["melt and quench of 2 cells with the learned potential PET-MAD, 64 runs (155 atoms): 2,363 to 4,359 s each on 4 vCPUs (AMD EPYC, Intel Xeon).", "r²SCAN relaxation in our DFT code, 127 runs (155 atoms): 109 to 729 s each on 16 vCPUs (AMD EPYC, Intel Xeon).", "HSE06 single point in our DFT code, 4 runs (155 atoms): 402 to 594 s each on 16 vCPUs (AMD EPYC)."]}